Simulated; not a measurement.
{"formula": "Cs6U5O12(AsO4)4", "space_group": "P-1", "property": "elastic stiffness", "method": {"name": "r²SCAN, from the stresses under strains of about 1% with the atoms relaxed, at 0 K", "program": "dft", "known_error": "In our tests of r²SCAN on semiconductors and insulators without moments, the bulk modulus was typically 6% from the measured one (167 crystals), and the shear modulus 4%, mostly too high (57)."}, "notes": ["The constants are the independent ones, in Voigt's notation, with x along a and y in the plane of a and b.", "The first three moduli are a polycrystal's, as Hill's means of Reuss's and Voigt's bounds, and they give the sound speeds and the Debye temperature. The hydrostatic bulk modulus is a single crystal's, in the limit of zero pressure. The minimum conductivity is Cahill's estimate of what vibrations alone would carry in the same solid fully disordered, at high temperature, and isn't the crystal's.", "An elastically stable crystal can still have unstable vibrations.", "The values leave out spin–orbit coupling.", "The remaining notes are on the crystal's structure and ground state.", "Where empty 5f levels set the gap, that in r²SCAN can be far narrower than a hybrid functional's, and we haven't tested it against measurement.", "With spin–orbit coupling a gap in r²SCAN is usually too narrow, so it needn't be nearer the real one than the gap without."], "caution": "Some of these results are doubtful; see the notes after them.", "values": {"bulk_modulus_GPa": 35.7, "shear_modulus_GPa": 16.8, "young_modulus_GPa": 43.6, "poisson_ratio": 0.3, "elastically_stable": true, "elastic_constants_GPa": {"C11": 39.6, "C12": 11.1, "C13": 18.8, "C22": 90.8, "C23": 46.3, "C33": 90.7, "C44": 33.0, "C55": 16.4, "C66": 9.3, "C14": 0.9, "C15": -4.8, "C16": 2.5, "C24": 6.6, "C25": 8.3, "C26": 6.9, "C34": -2.3, "C35": 16.7, "C36": 5.3, "C45": 3.1, "C46": 7.1, "C56": -1.1}, "density_g_per_cm3": 5.56, "hydrostatic_bulk_modulus_GPa": 29.8, "bulk_modulus_bounds_GPa": [29.8, 41.5], "shear_modulus_bounds_GPa": [12.2, 21.4], "universal_anisotropy_index": 4.2, "bulk_over_shear_modulus": 2.12, "young_moduli_along_x_y_z_GPa": [30.1, 64.5, 43.6], "linear_compressibilities_along_x_y_z_per_TPa": [21.7, 7.55, 4.21], "longitudinal_sound_speed_km_per_s": 3.23, "transverse_sound_speed_km_per_s": 1.74, "mean_sound_speed_km_per_s": 1.94, "debye_temperature_K": 217, "minimum_lattice_thermal_conductivity_W_per_m_K": 0.52}, "structure": {"cell": {"a": 7.831, "b": 9.364, "c": 11.99, "alpha": 75.54, "beta": 73.59, "gamma": 86.7}, "sites": [["Cs", "2i", 0.3787, 0.2989, 0.0297], ["Cs", "2i", 0.4358, 0.3747, 0.3718], ["Cs", "2i", 0.4925, 0.1233, 0.7336], ["U", "1a", 0, 0, 0], ["U", "2i", 0.0116, 0.6239, 0.2216], ["U", "2i", 0.0493, 0.0161, 0.6557], ["As", "2i", 0.105, 0.6888, 0.5069], ["As", "2i", 0.1358, 0.6769, 0.8845], ["O", "2i", 0.0151, 0.4332, 0.1317], ["O", "2i", 0.0235, 0.7225, 0.3838], ["O", "2i", 0.0259, 0.7427, 0.0083], ["O", "2i", 0.0363, 0.424, 0.3763], ["O", "2i", 0.04, 0.1179, 0.8116], ["O", "2i", 0.0755, 0.8675, 0.5215], ["O", "2i", 0.1688, 0.8329, 0.7701], ["O", "2i", 0.1737, 0.0562, 0.265], ["O", "2i", 0.228, 0.391, 0.7327], ["O", "2i", 0.2385, 0.0153, 0.9814], ["O", "2i", 0.2524, 0.6339, 0.1765], ["O", "2i", 0.2724, 0.0844, 0.5733], ["O", "2i", 0.315, 0.6406, 0.4766], ["O", "2i", 0.3292, 0.6023, 0.891]], "relaxed_in": "r²SCAN", "starting_structure": "a measured one from the Crystallography Open Database"}, "ground_state": {"method": "r²SCAN", "program": "dft", "energy_above_hull_meV_per_atom": 0, "magnetic_order": "none"}, "notes_on_the_results": {"notes": ["The crystal is so anisotropic that its polycrystal's moduli are only a rough guide.", "The remaining notes are on the crystal's structure and ground state.", "The ground state's band edges weren't searched for again with spin–orbit coupling, so its gap with that may be too wide."]}, "run_times": {"this_property": ["r²SCAN relaxation in a fixed cell for the elastic constants, 13 runs (43 atoms, 30 k-points): from 25 s (4 steps) to 2.6 min (7 steps) on 16 vCPUs, summing to 19 min."]}}